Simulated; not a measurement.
{"formula": "CaZn3O4", "space_group": "Cm", "property": "Raman spectrum", "method": {"name": "harmonic modes at Γ, from force constants, Born charges and Raman tensors by perturbation theory in r²SCAN, with Placzek's formula for a powder's areas at 532 nm and 300 K, off resonance", "program": "The DFT code, with our own scripts for the modes, their symmetries and their areas", "known_error": "In our tests on 40 insulators, half of 110 measured Raman lines were met within 1.4%, and nine in ten within 7%; the line of largest area was the one that is measured strongest in 8 of 10 crystals (whose spectra we took from memory), and no efficiency was set against a measured one."}, "notes": ["Strongest means of largest area. Widths aren't calculated, and a narrow line may stand taller.", "Only a few kinds of bond are examined in naming a mode's motion, so it may also stretch others.", "The remaining notes are on the crystal's structure and ground state.", "The gap of an oxide of Zn, Cd, In or tetravalent Sn in r²SCAN is often half the real one."], "caution": "Some of these results are doubtful; see the notes after them.", "values": {"lines_allowed_by_symmetry": 21, "strongest_line_cm-1": 548, "strongest_line_percent_of_area": 23, "strongest_line_efficiency_1e-9_per_cm_per_sr": 39, "total_efficiency_1e-9_per_cm_per_sr": 160, "lines": [{"frequency_cm-1": 89, "symmetry": "A″", "area_percent_of_strongest": 17, "kinetic_energy_and_motion": "Zn 43%, Ca 36%, O 21%"}, {"frequency_cm-1": 94, "symmetry": "A′", "area_percent_of_strongest": 34, "kinetic_energy_and_motion": "Zn 63%, Ca 22%, O 15%"}, {"frequency_cm-1": 98, "symmetry": "A′", "area_percent_of_strongest": 17, "kinetic_energy_and_motion": "Zn 57%, Ca 26%, O 17%"}, {"frequency_cm-1": 113, "symmetry": "A″", "area_percent_of_strongest": 24, "kinetic_energy_and_motion": "Zn 86%"}, {"frequency_cm-1": 121, "symmetry": "A′", "area_percent_of_strongest": 16, "kinetic_energy_and_motion": "Zn 85%"}, {"frequency_cm-1": 128, "symmetry": "A″", "area_percent_of_strongest": 9, "kinetic_energy_and_motion": "Zn 66%, Ca 20%"}, {"frequency_cm-1": 237, "symmetry": "A′", "area_percent_of_strongest": 31, "kinetic_energy_and_motion": "Zn 96%"}, {"frequency_cm-1": 268, "symmetry": "A′", "area_percent_of_strongest": 9, "kinetic_energy_and_motion": "Zn 56%, Ca 35%"}, {"frequency_cm-1": 299, "symmetry": "A′", "area_percent_of_strongest": 46, "kinetic_energy_and_motion": "Zn 56%, Ca 35%"}, {"frequency_cm-1": 326, "symmetry": "A′", "area_percent_of_strongest": 8, "kinetic_energy_and_motion": "O 81%, Zn 19%; stretches Zn–O"}, {"frequency_cm-1": 340, "symmetry": "A″", "area_percent_of_strongest": 3, "kinetic_energy_and_motion": "O 86%; stretches Zn–O"}, {"frequency_cm-1": 344, "symmetry": "A′", "area_percent_of_strongest": 1, "kinetic_energy_and_motion": "O 82%, Zn 17%; stretches Zn–O"}, {"frequency_cm-1": 406, "symmetry": "A″", "area_percent_of_strongest": 5, "kinetic_energy_and_motion": "O 87%; stretches Zn–O"}, {"frequency_cm-1": 417, "symmetry": "A′", "area_percent_of_strongest": 4, "kinetic_energy_and_motion": "O 87%; stretches Zn–O"}, {"frequency_cm-1": 433, "symmetry": "A″", "area_percent_of_strongest": 4, "kinetic_energy_and_motion": "O 86%; stretches Zn–O"}, {"frequency_cm-1": 444, "symmetry": "A′", "area_percent_of_strongest": 8, "kinetic_energy_and_motion": "O 78%, Ca 20%"}, {"frequency_cm-1": 461, "symmetry": "A′", "area_percent_of_strongest": 5, "kinetic_energy_and_motion": "O 75%, Ca 23%"}, {"frequency_cm-1": 496, "symmetry": "A″", "area_percent_of_strongest": 18, "kinetic_energy_and_motion": "O 74%, Ca 26%"}, {"frequency_cm-1": 502, "symmetry": "A′", "area_percent_of_strongest": 35, "kinetic_energy_and_motion": "O 96%; stretches Zn–O"}, {"frequency_cm-1": 544, "symmetry": "A′", "area_percent_of_strongest": 32, "kinetic_energy_and_motion": "O 95%; stretches Zn–O"}, {"frequency_cm-1": 548, "symmetry": "A′", "area_percent_of_strongest": 100, "kinetic_energy_and_motion": "O 97%"}], "optical_modes_by_where_symmetry_allows_them": {"Raman and infrared": "14A′ + 7A″"}, "mean_electronic_permittivity": 4.01}, "structure": {"cell": {"a": 12.103, "b": 3.374, "c": 5.784, "beta": 117.89}, "sites": [["Ca", "2a", 0, 0, 0], ["Zn", "2a", 0.2402, 0, 0.8913], ["Zn", "2a", 0.5006, 0, 0.4877], ["Zn", "2a", 0.7557, 0, 0.4133], ["O", "2a", 0.0552, 0, 0.6887], ["O", "2a", 0.3087, 0, 0.2922], ["O", "2a", 0.5742, 0, 0.2545], ["O", "2a", 0.7935, 0, 0.7895]], "relaxed_in": "r²SCAN", "starting_structure": "a calculated one from the Alexandria database"}, "ground_state": {"method": "r²SCAN", "program": "dft", "energy_above_hull_meV_per_atom": 100, "magnetic_order": "none"}, "notes_on_the_results": {"notes": ["In the vibration at 548 cm⁻¹, with the largest move of an atom taken as 0.1 Å, the first-order changes of length include −0.01 to +0.09 Å for Zn–O (1.93 to 2.07 Å long, and changing most at 1.93) and −0.06 to −0.02 Å for Ca–O (2.14 to 2.21 Å long, and changing most at 2.14).", "For the three strongest lines, the sites with at least 15% of the kinetic energy are: O3 (67%) and O1 (21%) in the A′ line at 548 cm⁻¹; Ca (35%), Zn2 (34%) and Zn3 (20%) in the A′ line at 299 cm⁻¹; O4 (41%), O1 (40%) and O2 (15%) in the A′ line at 502 cm⁻¹. An element's sites are numbered in the structure's order.", "With a least direct gap of only 1.82 eV in r²SCAN, the Raman strengths are rough, and in our test a gap of 1.2 eV gave ZnO the wrong strongest line. They grow fast as a gap narrows, so any error in the gap shows in them, and a laser of 2.33 eV that is near the real gap, or above it, gives other strengths, by resonance.", "Polar modes are given at their transverse frequencies, with only the Raman area that is scattered within about 15 cm⁻¹ of those. Their longitudinal and oblique waves scatter at other frequencies, up to 591 cm⁻¹, and are left out of the lines, the total and the shares.", "A separate calculation of its harmonic spectrum, by frozen waves, found no imaginary mode at its own wavevectors.", "The remaining notes are on the crystal's structure and ground state.", "Learned potentials relaxed some other structures of this formula and put them higher, and DFT didn't calculate them, so one may still be lower."]}, "run_times": {"this_property": ["r²SCAN DFPT Γ-point phonons, permittivity and Born charges with their ground state (8 atoms, 135 k-points, further k-points of its own for the field's response): 37 s on 16 vCPUs (AMD EPYC).", "r²SCAN DFPT Raman tensors and χ⁽²⁾ with their ground state (8 atoms, 196 k-points, 600-point k-mesh for the density and further k-points of its own for the field's response): 2.0 min on 16 vCPUs (AMD EPYC).", "Together these used 42 vCPU-minutes."]}}